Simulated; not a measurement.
{"formula": "InBi", "space_group": "P4/nmm", "property": "dilute substitutional solute", "of": {"solute": "Al"}, "method": {"name": "r²SCAN+rVV10 supercell, relaxed in a fixed cell and corrected for its strain", "program": "dft", "known_error": "In pure non-magnetic metals, plain r²SCAN missed 22 measured heats of solution by 0.13 eV on average and up to 0.5, 32 changes of volume by 0.6 Å³ and up to 3.8, with transition metals' the worst, and 18 bindings with a vacancy by 0.07 eV and up to 0.2, and all three heats at saturation were 0.3 to 0.7 eV too high; no compound was checked."}, "notes": ["One atom of Al took the place of one of In or Bi in a supercell of 48 atoms that repeats every 9.7 Å, and the atoms were relaxed in the fixed cell. Each of two unlike sites was calculated.", "The values leave out spin–orbit coupling.", "The remaining notes are on the crystal's structure and ground state.", "A real form can lie above another if it is made at high pressure or temperature. DFT can also misrank two forms, as r²SCAN puts rutile above anatase, and hcp Co above bcc."], "caution": "The crystal's structure or ground state is in some doubt; see the notes after the results.", "values": {"replaces": "In", "heat_of_solution_from_its_element_eV": 0.36, "chemical_potential_of_the_replaced_atom_for_that_heat_from_its_element_eV": -0.05, "heat_of_solution_at_saturation_eV": 0.36, "change_of_volume_Å3_per_solute_atom": -2.9}, "structure": {"origin_choice": 2, "cell": {"a": 4.863, "c": 5.157}, "sites": [["In", "2a", 0.75, 0.25, 0], ["Bi", "2c", 0.25, 0.25, 0.3667]], "relaxed_in": "r²SCAN+rVV10", "starting_structure": "a measured one from the Crystallography Open Database"}, "ground_state": {"method": "r²SCAN+rVV10", "program": "dft", "energy_above_hull_meV_per_atom": 12, "magnetic_order": "none"}, "notes_on_the_results": {"notes": ["Its heat of solution on In is 0.36 eV, counted from fcc Al (space group Fm-3m). That is for the growth of the host that favours the solute most, with a chemical potential, counted from the element at 0 K, of −0.05 eV for In, in equilibrium with elemental Bi. The heat would be 1.25 eV on Bi, in the growth that favours each. So those differences needn't be site preferences. The Al prefers the site of In to that of Bi by 0.94 eV where the host is grown poorest in In, and the site of In to that of Bi by 0.84 eV where it is poorest in Bi. None of the compounds of Al that were calculated would form first in that growth, so the heat at saturation is the same. The higher the heat at saturation, the less dissolves.", "With the Al on In, relaxing moves the nearest atoms: 4 Bi by 0.15 Å inwards; 4 In by 0.01 Å inwards. The Al stays on the site, and as nearest neighbours has 4 Bi at 2.93 Å and 4 In at 3.43 Å. By the cell's stress and the host's bulk modulus, each atom of Al would shrink the crystal by 2.9 Å³, or 10% of a mean atom's volume. This state has no moments, and no run started with one on the solute.", "On Bi the Al would change the volume by −9.1 Å³, and has 4 In at 2.91 Å.", "No site between the atoms was calculated. Each cell was relaxed again after the Al had been pushed 0.3 Å off its place, so that no symmetry could hold it. That gained no more than 0.02 eV. A lower form may still have been missed. Zero-point motion and the entropy of vibrations are left out.", "The remaining notes are on the crystal's structure and ground state.", "Its cell's c ends 8% longer than in the measured structure from which it began, which is beyond the usual error.", "The crystal lies 12 meV per atom above another structure of this formula, one from the Materials Project in space group F-43m.", "Spin–orbit coupling takes the ground state's density of states at the Fermi level from 0.23 to 0.16 per eV per atom."]}, "run_times": {"this_property": ["Choice of a supercell: 4 s on 16 vCPUs (AMD EPYC).", "r²SCAN+rVV10 single point (4 atoms, 1,200 k-points): 11 s on 4 vCPUs (AMD EPYC).", "r²SCAN+rVV10 single point, 2 runs (4 atoms, 1,200 k-points): 13 to 14 s each on 4 vCPUs (AMD EPYC).", "r²SCAN+rVV10 single point, 2 runs (48 atoms, 100 k-points): 72 to 85 s each on 16 vCPUs (AMD EPYC).", "r²SCAN+rVV10 relaxation in a fixed cell, 6 runs (48 atoms, 18 k-points): from 41 s (4 steps) to 2.0 min (8 steps) on 16 vCPUs (AMD EPYC), summing to 6.3 min.", "Together these used 2.4 vCPU-hours.", "Its runs, timed or not, include those on the perfect crystal, but not any shared ones behind its elements' energies and its competing phases."]}}